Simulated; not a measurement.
{"formula": "Cs2KCrCl6", "space_group": "Fm-3m", "property": "Bader charges", "method": {"name": "r²SCAN+U+rVV10 (U = 1 eV on Cr), with Bader's analysis of the density", "program": "our DFT code", "known_error": "In our tests on over 100 crystals, our DFT code's and VASP's mean charges of an element differed by 0.01 e in the median, and by about 0.3 e at most, in perchlorates, where our DFT code's match a calculation with all the electrons."}, "notes": ["A Bader charge is not an oxidation state: in a salt it's usually smaller, and in an alloy it also counts how the atoms share the space.", "Our own script averages the atoms' charges, and gives any maximum of the density on a bond between two like atoms of a non-metal or metalloid to those atoms.", "The remaining notes are on the crystal's structure and ground state.", "In our tests on five chlorides and bromides, the gap in r²SCAN with a U was up to 1.5 eV too narrow.", "r²SCAN+U+rVV10 can choose the wrong magnetic order, or give one to a crystal that really has none."], "values": {"mean_charges_e": {"Cs": 0.88, "K": 0.84, "Cr": 1.68, "Cl": -0.72}, "mean_basin_volumes_Å3": {"Cs": 38.6, "K": 18.8, "Cr": 9.0, "Cl": 31.7}}, "structure": {"cell": {"a": 10.567}, "sites": [["Cs", "8c", 0.25, 0.25, 0.25], ["K", "4a", 0, 0, 0], ["Cr", "4b", 0.5, 0.5, 0.5], ["Cl", "24e", 0.2771, 0, 0]], "relaxed_in": "r²SCAN+U+rVV10 (U = 1 eV on Cr)", "starting_structure": "a calculated one from the Materials Project"}, "ground_state": {"method": "r²SCAN+U+rVV10", "program": "our DFT code", "energy_above_hull_meV_per_atom": 0, "magnetic_order": "antiferromagnetic"}, "notes_on_the_results": {"notes": ["The remaining notes are on the crystal's structure and ground state.", "The spins lie 7.5 Å or more apart and hardly couple, so they would be paramagnetic at all but the lowest temperatures."]}, "run_times": {"this_property": ["Our DFT code, r²SCAN+U+rVV10 single point with Bader charges (20 atoms, 64 k-points, spin-polarised): 23 s on 16 vCPUs (AMD EPYC)."]}}